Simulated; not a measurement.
{"film": "ZrSi2", "face": "ZrSi₂(021)", "precursor": "ZrF4", "co_reactants": ["SiH4", "H2"], "about": "A calculated cycle of thermal atomic layer deposition (ALD), in growth on one face of the film itself, so it says nothing of nucleation on another material. Its values are calculated, and use a measurement only where they say so. The precursor and the process may never have been tried, and volatility wasn't calculated. * marks an adsorbed species, (g) a gas and (s) a solid. Formulas show which atoms are joined, and no multiple bonds.", "caveat": "In rev-vdW-DF2's tests of this slab with Cl, CO and an adatom, a finer k-mesh than the energies' moved an energy of adsorption by up to 0.02 eV (1.3%), a wider cell (where the site was the same) by 0.03 eV (2.3%), and more held layers by 0.10 eV (7.1%), where the percentages are of those energies' mean size. By rev-vdW-DF2's static energies this ending would take up more Si even at the film's Si-poor limit, so a lone fragment here binds to a face that would probably be partly covered.", "series": ["Thermal ALD on ZrSi₂(021) with SiH4 and then H2, in which the metal's precursor changes", "Thermal ALD on ZrSi₂(021) from ZrF4, in which the co-reactant changes", "Thermal ALD from ZrF4 and SiH4 and then H2, in which the film or its face changes"], "conditions": "ZrF4 at 10 Pa for 2 s, then SiH4 at 100 Pa for 10 s, then H2 at 100 Pa for 10 s, each followed by 5 s in vacuum. Single ZrF4 units are in equilibrium with larger molecules, which are taken to land as such units with no barrier.", "method": {"slab": "The slab was cut from the crystal at rev-vdW-DF2's lattice (a = 3.698, b = 14.789, c = 3.674 Å), and is 8.9 Å thick, with its lowest 56% of atoms held and Si outermost. In rev-vdW-DF2 it had the lowest surface energy, by only 2.8%, of 36 endings of 9 low-index faces that aren't polar, each in its smallest cell, at chemical potentials midway between those of the film's equilibria with its two neighbouring solids.", "dft": "Plane-wave PAW DFT in our DFT code. Each adsorbed fragment and each step was calculated alone on a slab about 11 to 14 Å wide. Learned potentials proposed poses and paths, and rev-vdW-DF2 gave the structures and the adsorbates' harmonic vibrations. r²SCAN+rVV10, optB88-vdW and RPBE are single points on those. optB88-vdW is close kin to rev-vdW-DF2, so their agreement shows little. RPBE has no dispersion, and can leave a molecule unbound on those structures, which acts as a false barrier to its landing, so its kinetics means little for bulky precursors.", "network": "The steps were listed by rule: the loss of each ligand, the scissions of small fragments, chosen transfers of H and of ligands, and the ways to volatile products. A step outside that list may be faster. A metal complex or silane that any of our cycles doses is taken only in the pose in which it lands, even where a step makes it on the face. Some have a form that is lower by 0.2 to about 2 eV, so such a step can be far too slow.", "rates": "Harmonic transition-state theory, on the adsorbates' own modes less a saddle's lowest, with those under 50 cm⁻¹ raised to that, and ideal gases with their full entropy. There's no tunnelling, and equivalent paths count once. Diffusion and a molecule's landing in its adsorbed state are assumed to have no barrier. An atom joins or leaves a solid, with no barrier, as a bare adatom. On a flat face a lone one usually lies well above the solid, so the last ligand may leave more easily at a real step or island. A metal atom can also do so with one of the face's O, as at a kink, and in a further run with one halogen. Either can give etching, which may or may not be real. Where DFT's layers of a compound film's own elements, or of Al or Zn, gather into islands, atoms also pass straight between those and the solids, which can speed etching as well as growth, though a step's values are a lone adatom's. Other atoms first have to leave theirs.", "simulation": "Our own mean-field rate equations, with 15 sites a nm² and nothing fitted to measurements, ran from the clean face for up to 100 cycles. Residues can go on building up for thousands, so even a growth that isn't marked as still changing may later fall, or stop. By-products never return, one with a metal, Si or B but no C or H leaves no faster than its vapour pressure in that functional allows (where it isn't also a reactant, and the calculated solids and 100 Pa of O2 can make it up; RPBE's is often many powers of ten above the others', and can give false etching), and the face keeps its structure. In a cycle, residues stay on top and block the face, and a solid that their chemical potentials favour is only noted. The precursor was also run by itself, on the steps that all its cycles on this face share, and once more with its metal's carbides, nitrides, oxides and phosphides free to grow and one atomic layer of the film within reach. Any carbon of its own can also become graphite, with no barrier, in a third such run, and in no other. In those three its own O, and its N except on a nitride, are crowded as its other fragments are. No other solid has a surface of its own, so the model can miss the growth of an oxide that ends a real window. The cycles ended sooner only where they repeated exactly, or were very slow to integrate. Any others are marked as still changing if their deposit varied by over 5% plus 0.005 atoms a nm² in the last 30, unless they swing. A swing's mean can depend on the time steps. The metal and each calculated compound of the film's two elements can grow, with no barrier to nucleation or to mixing, though a bare metal atom reaches a compound only through its pure solid, and one atomic layer of the earlier film can react in each cycle, or in the whole of a reactant's run by itself. Many windows rest on that depth. Si or B that nothing takes up stays adsorbed, so its dose limits itself by assumption. Bare foreign adatoms that are under 1e-20 a site name no solid, unless the face also holds islands of them, or bare carbon chains.", "crowding": "A fragment's binding weakens as in DFT's layers of it, or of one with the same two or more atoms other than H, and steeply beyond the densest, which a small cell can make too sharp for a large ligand. Any other, and NH3, is raised by the layer's spreading pressure times its van der Waals footprint, and if it's volatile by at most its binding. Any attraction in DFT's layers is left out, unless single atoms gather into islands. A gas with a calculated vapour pressure counts as volatile above 1e-4 Pa, a sharp switch that can itself start or stop the growth. Only this cycle's own layers lend their curves, so another cycle on this face may crowd the same fragment differently. A molecule that may lie on top of the layer takes almost no room, so one that evaporates slowly can pile up past a layer. A metal complex's saddle is raised as its reactants are, and any other by the mean of its two sides. There are no hydrogen bonds between unlike species, so NH3 and H2O are hindered too much. In 5678 of our rev-vdW-DF2 calculations of a fragment or a saddle in a layer of another, made after this rule was chosen, the mean rise was 0.52 eV, and 0.80 eV by this rule, whose mean error was 0.50 eV (77% of the rises' mean size). 40% of those layers were of O, CO, Cl or F, and 75% on pure metals. A full layer can jam, since a step's products need their whole size in it, which can give a false lack of growth. Growth can be very sensitive to those sizes: making one residue 7% smaller cut one cycle's a hundredfold, and giving fragments that differ only in H their own sizes, in place of one, moved some onsets by over 200 K, in several functionals alike. The model also assumes that H crowds only H, that bare metal atoms crowd only each other, that a co-reactant's own O, N, halogen, Si, B, Al or Zn species crowd only each other (but for O beside a halide or oxide precursor), and that all the rest crowd each other. In DFT's layers those groups do crowd each other. The assumption stands in for a real layer's defects and for reactions on top of it, so the groups' amounts can add up to more than a real face holds. One further run has a single group."}, "checks_against_measurements": ["This model missed our pass mark against published processes (70% of each outcome right, and temperatures within 50 K, better than guessing their median and 75% in order). So did an earlier version, whose cases guided its changes. It ran at its own doses, on flat faces, and is fitted to no case, but wasn't built blind to any. Growth counted, self-limited or not, at any temperature that the paper tried, unless one foreign solid stayed favoured. The figures are rev-vdW-DF2's. Its new cases are too few for a pass. Of 6 processes that grew the metal, it grew it in 3, but all of those are just old cases with one more dose. In 6 that grew an oxide or a nitride, it grew no metal, but nothing else either. For 7 precursors, its temperatures of decomposition were a mean 219 K from the published ones (42% of the absolute temperature; +162 K with its sign), or 120 K (23%; +40 K) if their carbon can become graphite, against 85 K for guessing their median. Many of the published ones are only upper bounds, and one is disputed. On the old cases, which are no test of the changes, it grew the metal in 19 of the 24 that did (RPBE in 4, and rev-vdW-DF2 in 2 if every adsorbate crowds every other), and wrongly in 3 of the 11 that didn't. It was off by 78 K (16%; +58 K) in 18 lowest reported temperatures of growth, against 47 K for guessing, and by 267 K (50%; +255 K) in 8 of decomposition, or 126 K (24%; +37 K) with graphite, against 86 K. Temperatures outside 50 to 650 °C count as those ends, and without graphite 9 of the 15 precursors didn't decompose below 650 °C. Most of the processes that grew the metal burn the ligands of Ru, Rh or Ir, and none confirms the model's growth from a chloride, or of a silicide or an aluminide.", "The model also missed our pass mark on published processes for Co, Cu, Ni, Pt, W and four nitrides, with no silicide or aluminide among them. They were listed beforehand, but the model was then changed after runs on closely related cycles, and a few weren't calculated. In rev-vdW-DF2 it grew the metal in 13 of 15 that did (7 if every adsorbate crowds every other, and 4 in RPBE), though two of those were only a Cu precursor's own decomposition. The count stayed at 13 until more of nitrogen's steps were added, which made it 14, but that came after these results had been seen, so the gain is no test. It grew the metal in just 2 of 12 more that had been set aside as poorer tests. It grew a conducting nitride in 2 of 10 that did, and only from 450 °C. Of 28 that gave an oxide, another nitride or nothing, it wrongly grew the conductor in 11 (4 with that crowding), and nothing in 14. With O₂ or O₃ as the only co-reactant, all 12 processes of Co, Cu, Ni and W really gave oxides, but it gave the metal in 7. It was off by a mean 122 K (23% of the absolute temperature; +89 K with its sign) in 11 lowest reported temperatures of growth, most of all on the nitrides, against 79 K for guessing their median. In 11 temperatures of decomposition, many only bounds and none on Cu or Ni, it was off by 264 K (51%; +264 K), or 135 K (26%; +84 K) with graphite, against 66 K. Those figures count as 650 °C the 2 that didn't grow below that, and the 7 that didn't decompose (1 with graphite).", "Against the tabulated enthalpies of 26 whole reactions of 12 precursors (halides, carbonyls and RuO₄), for each molecule of precursor, the mean absolute error was 1.57 eV (47% of the mean size) in rev-vdW-DF2, 1.59 (47%) in r²SCAN+rVV10, 1.94 (57%) in optB88-vdW and 1.76 (52%) in RPBE. Every one was too far uphill in every method, so the methods' spread doesn't show this error. VASP repeated three of them in all but RPBE, and was a further 0.05 to 0.36 eV uphill (2% to 13% of the error). In rev-vdW-DF2, 93 differences between them of over 0.3 eV (5.1 on average) were 15% off, and 95% had the right sign. So rev-vdW-DF2 missed our pass mark (0.5 eV and 15%). For 3 that burn two precursors' ligands, the mean absolute error was 5.53 eV (8.9% of the mean size) in rev-vdW-DF2, 4.46 (7.1%) in r²SCAN+rVV10, 5.67 (9.1%) in optB88-vdW and 4.88 (7.8%) in RPBE. So rev-vdW-DF2 missed our pass mark (the same).", "Against 15 barriers of small molecules on Ru, Rh, Ir and NiAl, derived from measurements (three are those of functionals that match molecular beams, one of them RPBE), the mean absolute error was 0.41 eV (46% of the mean size) in rev-vdW-DF2, 0.50 (55%) in r²SCAN+rVV10, 0.35 (39%) in optB88-vdW and 0.16 (18%) in RPBE. On average rev-vdW-DF2 put the 7 from the gas 0.56 eV (77%) too low, the 5 splittings on the surface 0.29 eV (31%) too low and the 3 recombinations 0.28 eV (22%) too high. In rev-vdW-DF2, 29 differences between them of over 0.2 eV (0.87 on average) were 58% off, and 86% had the right sign. So rev-vdW-DF2 missed our pass mark (0.2 eV and 25%, with differences under 50% off and 85% right in sign). RPBE met it. Trends between faces are barely tested. No measured case had a halogen, a precursor or a large ligand, or was on Mo or a silicide.", "Against 9 binding energies of H, O and small molecules on Ru, Rh and Ir, derived from measurements, the mean absolute error was 0.33 eV (29% of the mean size) in rev-vdW-DF2, 0.49 (43%) in r²SCAN+rVV10, 0.33 (29%) in optB88-vdW and 0.29 (25%) in RPBE. In rev-vdW-DF2, all of them were too strong. RPBE's error is mostly that of NH₃ and two alkanes, which it binds too weakly or not at all. In rev-vdW-DF2, 7 differences between them of over 0.2 eV (0.61 on average) were 25% off, and 100% had the right sign. So rev-vdW-DF2 missed our pass mark (0.2 eV and 25%, with differences under 50% off and 85% right in sign). Trends between faces are barely tested. No measured case had a halogen, a precursor or a large ligand, or was on Mo or a compound."], "this_network": {"fragments": 25, "steps": {"with a saddle": 31, "with an estimated top": 3, "dropped, since a fragment of theirs falls apart by itself": 1}, "layers": 7}, "how_steps_are_given": "Each functional's list is the reaction energy and the barrier (electronic, in eV), and log10 of the rate constant per second at 200, 300 and 400 °C. All are for the bare face, and count from reactants that lie apart, so crowding changes them. A rate is the constant times each reactant's coverage, and a landing's is for one site at its dose's pressure. The bonds and the prefactor are rev-vdW-DF2's, and the prefactor goes with the electronic barrier at 300 °C. The lists of fastest steps rank only scissions, chosen transfers and desorption, and not additions or most other reverse steps, which may be faster.", "cycle": {"simulation": "rev-vdW-DF2's at 375 °C", "outcome": "self-limited growth", "its last cycle's balance for each Zr atom, to two figures, without traces but with side reactions, which an endless supply of gas can make huge": "ZrF4(g) + 4 SiH4(g) → ZrSi2(s) + 2 SiF2(g) + 8 H2(g)", "route": "One closed route along that cycle's net flows, for one unit of ZrSi2. Others run beside it, so its net reaction needn't be the balance. On balance this route takes up no H2.", "net": {"reaction": "ZrF4(g) + 4 SiH4(g) → ZrSi2(s) + 2 SiF2(g) + 8 H2(g)", "electronic energy, and free energy at 200, 300 and 400 °C with each gas at 1 bar, in eV": {"rev-vdW-DF2": [1.76, -1.22, -1.78, -2.36], "r²SCAN+rVV10": [2.47, -0.51, -1.07, -1.64], "optB88-vdW": [2.19, -0.79, -1.35, -1.93], "RPBE": [2.8, -0.18, -0.74, -1.31]}, "agreement": "The functionals agree on the sign at 300 °C, where they differ by up to 1.04 eV, or 84% of its mean size."}, "doses": [{"dose": "ZrF4", "sum": "ZrF4(g) + 4 Si* → ZrSi2(s) + 2 SiF2(g)", "steps": [{"step": "ZrF4(g) → ZrF4*", "rev-vdW-DF2": [-1.19, 0.0, 3.8, 3.8, 3.7], "r²SCAN+rVV10": [-1.5, 0.0, 3.5, 3.7, 3.7], "optB88-vdW": [-1.26, 0.0, 3.8, 3.8, 3.7], "RPBE": [0.11, 0.11, -2.5, -2.0, -1.7]}, {"step": "ZrF4* + Si* → ZrF3* + SiF*", "times": "2", "note": "Its top is the highest of several saddles.", "rev-vdW-DF2": [-0.22, 0.71, 6.6, 7.9, 8.9], "r²SCAN+rVV10": [-0.24, 0.77, 5.9, 7.4, 8.4], "optB88-vdW": [-0.09, 0.69, 6.9, 8.1, 9.0], "RPBE": [-0.49, 0.35, 10.5, 11.1, 11.6], "bonds_at_the_saddle": "Zr–F 2.08 Å, F–Si 1.99 Å", "log10_prefactor": 14.2}, {"step": "ZrF3* → ZrF2* + F*", "rev-vdW-DF2": [0.29, 0.96, 2.8, 4.6, 5.8], "r²SCAN+rVV10": [0.25, 1.03, 2.0, 3.9, 5.2], "optB88-vdW": [0.35, 0.97, 2.7, 4.5, 5.7], "RPBE": [0.26, 0.88, 3.6, 5.3, 6.4], "bonds_at_the_saddle": "Zr–F 2.28 Å", "log10_prefactor": 13.0}, {"step": "ZrF2* → ZrF* + F*", "rev-vdW-DF2": [0.24, 0.83, 4.0, 5.5, 6.6], "r²SCAN+rVV10": [0.23, 0.89, 3.3, 5.0, 6.1], "optB88-vdW": [0.26, 0.82, 4.1, 5.6, 6.6], "RPBE": [0.22, 0.68, 5.6, 6.8, 7.7], "bonds_at_the_saddle": "Zr–F 2.66 Å", "log10_prefactor": 12.8}, {"step": "ZrF* → Zr* + F*", "rev-vdW-DF2": [0.88, 1.68, -5.7, -2.5, -0.4], "r²SCAN+rVV10": [0.84, 1.74, -6.3, -3.1, -0.8], "optB88-vdW": [0.91, 1.68, -5.7, -2.6, -0.4], "RPBE": [1.07, 1.78, -6.7, -3.4, -1.1], "bonds_at_the_saddle": "Zr–F 2.95 Å", "log10_prefactor": 12.3}, {"step": "ZrF3* + F* → ZrF4*", "note": "Its top isn't a converged saddle, but is held where a learned potential's was.", "rev-vdW-DF2": [0.19, 0.68, 6.5, 7.7, 8.6], "r²SCAN+rVV10": [0.24, 0.75, 5.7, 7.1, 8.1], "optB88-vdW": [0.13, 0.62, 7.0, 8.2, 9.0], "RPBE": [0.32, 0.32, 9.3, 9.9, 10.4], "log10_prefactor": 13.7}, {"step": "SiF* + F* → SiF2*", "times": "2", "rev-vdW-DF2": [0.26, 0.86, 3.6, 5.2, 6.4], "r²SCAN+rVV10": [0.24, 1.02, 1.9, 3.8, 5.1], "optB88-vdW": [0.18, 0.82, 4.0, 5.6, 6.6], "RPBE": [0.15, 0.88, 3.4, 5.0, 6.2], "bonds_at_the_saddle": "Si–F 2.25 Å", "log10_prefactor": 12.8}, {"step": "SiF2* → SiF2(g)", "times": "2", "rev-vdW-DF2": [2.09, 2.09, -4.5, -0.8, 1.7], "r²SCAN+rVV10": [2.57, 2.57, -9.6, -5.0, -1.8], "optB88-vdW": [2.03, 2.03, -3.9, -0.3, 2.2], "RPBE": [1.71, 1.71, -0.5, 2.5, 4.5], "log10_prefactor": 17.5}, {"step": "Zr* → Zr(s)", "reaction_energy_eV": {"rev-vdW-DF2": 0.42, "r²SCAN+rVV10": 0.54, "optB88-vdW": 0.37, "RPBE": 0.44}}, {"step": "1/2 Zr(s) + Si* → 1/2 ZrSi2(s)", "times": "2", "reaction_energy_eV": {"rev-vdW-DF2": -0.78, "r²SCAN+rVV10": -0.8, "optB88-vdW": -0.73, "RPBE": -0.72}}]}, {"dose": "SiH4", "sum": "4 SiH4(g) → 8 H2(g) + 4 Si*", "steps": [{"step": "SiH4(g) → SiH4*", "times": "4", "rev-vdW-DF2": [-0.35, 0.0, 5.2, 5.1, 5.1], "r²SCAN+rVV10": [-0.35, 0.0, 5.2, 5.1, 5.1], "optB88-vdW": [-0.36, 0.0, 5.2, 5.1, 5.1], "RPBE": [0.14, 0.14, 1.3, 1.8, 2.1]}, {"step": "SiH4* → SiH3* + H*", "times": "4", "note": "Its top is the highest of several saddles.", "rev-vdW-DF2": [-1.35, 0.17, 10.3, 10.5, 10.7], "r²SCAN+rVV10": [-1.55, 0.19, 10.1, 10.4, 10.6], "optB88-vdW": [-1.26, 0.22, 9.7, 10.1, 10.3], "RPBE": [-1.23, 0.27, 9.3, 9.7, 10.0], "bonds_at_the_saddle": "Si–H 1.54 Å", "log10_prefactor": 12.0}, {"step": "SiH3* → SiH2* + H*", "times": "4", "rev-vdW-DF2": [-0.27, 0.48, 8.3, 9.1, 9.6], "r²SCAN+rVV10": [-0.37, 0.5, 8.2, 9.0, 9.5], "optB88-vdW": [-0.17, 0.59, 7.2, 8.2, 8.8], "RPBE": [-0.21, 0.56, 7.5, 8.4, 9.1], "bonds_at_the_saddle": "Si–H 2.18 Å", "log10_prefactor": 13.3}, {"step": "SiH2* → SiH* + H*", "times": "4", "rev-vdW-DF2": [-0.47, 0.27, 10.9, 11.3, 11.6], "r²SCAN+rVV10": [-0.57, 0.28, 10.8, 11.3, 11.6], "optB88-vdW": [-0.46, 0.3, 10.6, 11.1, 11.4], "RPBE": [-0.48, 0.26, 11.0, 11.4, 11.7], "bonds_at_the_saddle": "Si–H 2.05 Å", "log10_prefactor": 13.7}, {"step": "SiH* → Si* + H*", "times": "4", "rev-vdW-DF2": [-0.23, 0.49, 8.5, 9.3, 9.8], "r²SCAN+rVV10": [-0.21, 0.64, 6.9, 7.9, 8.7], "optB88-vdW": [-0.22, 0.51, 8.2, 9.1, 9.7], "RPBE": [-0.18, 0.52, 8.1, 8.9, 9.6], "bonds_at_the_saddle": "Si–H 2.09 Å", "log10_prefactor": 13.6}, {"step": "2 H* → H2*", "times": "8", "rev-vdW-DF2": [0.97, 1.3, 0.1, 2.5, 4.1], "r²SCAN+rVV10": [1.15, 1.46, -1.6, 1.0, 2.9], "optB88-vdW": [0.96, 1.33, -0.2, 2.1, 3.8], "RPBE": [0.93, 1.29, 0.2, 2.5, 4.1], "bonds_at_the_saddle": "H–H 1.20 Å", "log10_prefactor": 13.8}, {"step": "H2* → H2(g)", "times": "8", "rev-vdW-DF2": [0.14, 0.14, 13.0, 13.1, 13.1], "r²SCAN+rVV10": [0.17, 0.17, 13.0, 13.1, 13.1], "optB88-vdW": [0.11, 0.11, 13.0, 13.1, 13.1], "RPBE": [-0.06, 0.0, 13.0, 13.1, 13.1], "log10_prefactor": 14.3}]}]}, "competing_reactions": {"fastest_steps_of_each_reactant_and_ligand": {"ZrF4*": [{"step": "ZrF4* → ZrF3* + F*", "note": "Its top isn't a converged saddle, but is held where a learned potential's was.", "rev-vdW-DF2": [-0.19, 0.49, 8.8, 9.7, 10.3], "r²SCAN+rVV10": [-0.24, 0.51, 8.5, 9.5, 10.2], "optB88-vdW": [-0.13, 0.49, 8.7, 9.7, 10.3], "RPBE": [-0.32, 0.0, 13.0, 13.1, 13.1], "log10_prefactor": 14.0}, {"step": "ZrF4* + Si* → ZrF3* + SiF*", "values": "as above"}, {"step": "ZrF4* → ZrF4(g)", "rev-vdW-DF2": [1.19, 1.19, 5.4, 7.4, 8.8], "r²SCAN+rVV10": [1.5, 1.5, 2.1, 4.7, 6.5], "optB88-vdW": [1.26, 1.26, 4.7, 6.9, 8.4], "RPBE": [-0.11, 0.0, 13.0, 13.1, 13.1], "log10_prefactor": 17.9}], "SiH4*": [{"step": "SiH4* → SiH4(g)", "rev-vdW-DF2": [0.35, 0.35, 11.6, 12.1, 12.4], "r²SCAN+rVV10": [0.35, 0.35, 11.6, 12.1, 12.4], "optB88-vdW": [0.36, 0.36, 11.5, 12.0, 12.3], "RPBE": [-0.14, 0.0, 13.0, 13.1, 13.1], "log10_prefactor": 15.2}, {"step": "SiH4* → SiH3* + H*", "values": "as above"}, {"step": "SiH4* + F* → SiH3* + HF*", "note": "Its top isn't a converged saddle, but is held where a learned potential's was.", "rev-vdW-DF2": [0.25, 0.95, 2.8, 4.5, 5.7], "r²SCAN+rVV10": [0.23, 1.04, 1.9, 3.7, 5.0], "optB88-vdW": [0.37, 1.0, 2.3, 4.1, 5.3], "RPBE": [0.24, 1.06, 1.6, 3.5, 4.8], "log10_prefactor": 12.8}], "H2*": [{"step": "H2* → H2(g)", "values": "as above"}, {"step": "H2* → 2 H*", "rev-vdW-DF2": [-0.97, 0.32, 10.5, 10.9, 11.2], "r²SCAN+rVV10": [-1.15, 0.31, 10.7, 11.1, 11.3], "optB88-vdW": [-0.96, 0.37, 10.1, 10.5, 10.9], "RPBE": [-0.93, 0.36, 10.1, 10.6, 10.9], "bonds_at_the_saddle": "H–H 1.20 Å", "log10_prefactor": 13.8}, {"step": "H2* + F* → HF* + H*", "rev-vdW-DF2": [0.62, 1.14, 1.2, 3.2, 4.7], "r²SCAN+rVV10": [0.63, 1.21, 0.4, 2.6, 4.1], "optB88-vdW": [0.67, 1.16, 1.0, 3.1, 4.5], "RPBE": [0.54, 1.12, 1.4, 3.4, 4.8], "bonds_at_the_saddle": "H–H 0.86 Å, H–F 1.42 Å", "log10_prefactor": 13.2}]}, "the_precursor_alone": {"about": "One dose and purge of the precursor on the clean face at 400 °C, in rev-vdW-DF2's simulation.", "gases_given_off_less_taken_up_per_nm2": {"SiF2(g)": 0.015, "ZrF4(g)": -0.012}, "left_on_each_nm2": {"Si*": 4.9}, "one_of_its_routes": "2 ZrSi2(s) + ZrF4(g) → 3 ZrSi(s) + SiF2(g) + 2 F*", "steps": [{"step": "ZrF4(g) → ZrF4*", "values": "as above"}, {"step": "ZrF4* + Si* → ZrF3* + SiF*", "values": "as above"}, {"step": "ZrF3* → ZrF2* + F*", "values": "as above"}, {"step": "ZrF2* → ZrF* + F*", "values": "as above"}, {"step": "ZrF* → Zr* + F*", "values": "as above"}, {"step": "SiF* + F* → SiF2*", "values": "as above"}, {"step": "SiF2* → SiF2(g)", "values": "as above"}, {"step": "Zr* → Zr(s)", "values": "as above"}, {"step": "ZrSi2(s) → ZrSi(s) + Si*", "times": "3", "reaction_energy_eV": {"rev-vdW-DF2": -0.1, "r²SCAN+rVV10": -0.19, "optB88-vdW": -0.13, "RPBE": -0.17}}, {"step": "1/2 Zr(s) + Si* → 1/2 ZrSi2(s)", "times": "2", "values": "as above"}]}, "by_thermodynamics": {"about": "Each reactant's most favourable overall reaction by itself or with the film, whatever its rate, among the calculated solids and this network's gases, by rev-vdW-DF2's free energy at 300 °C.", "ZrF4": {"reaction": "ZrF4(g) → ZrF4(s)", "electronic energy, and free energy at 200, 300 and 400 °C with each gas at 1 bar, in eV": {"rev-vdW-DF2": [-1.95, -0.85, -0.63, -0.42], "r²SCAN+rVV10": [-2.63, -1.52, -1.31, -1.09], "optB88-vdW": [-2.24, -1.14, -0.93, -0.71], "RPBE": [-0.47, 0.64, 0.85, 1.06]}, "agreement": "The functionals disagree on the sign at 300 °C, where they differ by up to 2.16 eV, or 232% of its mean size."}, "SiH4": {"reaction": "SiH4(g) → Si(s) + 2 H2(g)", "electronic energy, and free energy at 200, 300 and 400 °C with each gas at 1 bar, in eV": {"rev-vdW-DF2": [-0.24, -0.74, -0.84, -0.94], "r²SCAN+rVV10": [-0.18, -0.69, -0.78, -0.88], "optB88-vdW": [-0.2, -0.7, -0.8, -0.9], "RPBE": [0.0, -0.51, -0.6, -0.7]}, "agreement": "The functionals agree on the sign at 300 °C, where they differ by up to 0.24 eV, or 32% of its mean size."}, "H2": "none"}, "decomposition_in_the_gas": {"method": "Single points in Gaussian bases in our DFT code, on PBE0-D3(BJ) structures, for the single steps that a search with the learned potential OrbMol-v2 found likeliest. Saddles have transition-state theory's rates, and bonds that break without one a ceiling, from rejoining at every collision. The rates are for 10 Pa of the vapour in 100 Pa of N2, and are forward ones alone, so less is lost where the products rejoin. Surfaces, chains and routes of several steps aren't counted, and can be far faster. Against 5 measured rates of silanes' and aluminium alkyls' eliminations at high pressure, the rates were off by a mean factor of 18.1 in ωB97M-V, 19.8 in PBE0-D3(BJ) and 86.0 in r²SCAN-D4. As free-energy barriers, in ωB97M-V, 8 differences between them of over 0.2 eV (0.68 on average) were 29% off, and 100% had the right sign. So ωB97M-V missed our pass mark (tenfold, with differences under 50% off and 85% right in sign). No transition metal's rate was checked, nor the slowing at low pressure. These rates aren't in the simulation.", "ZrF4": {"fastest_at_400_°C": "ZrF4 → ZrF3 + F", "log10 of a ceiling on the calculated channels' forward rate per second at 200, 300 and 400 °C": {"ωB97M-V": [-54.4, -41.9, -33.3], "PBE0-D3(BJ)": [-52.9, -40.7, -32.3], "r²SCAN-D4": [-54.2, -41.8, -33.2], "ωB97M(2)": [-54.0, -41.6, -33.0], "CCSD(T)": [-54.4, -41.8, -33.2]}, "notes_on_the_results": {"doubts": ["The splitting of Zr2F8 isn't counted as decomposition. In ωB97M-V, 6.75% of the formula units in 10 Pa are single ZrF4 at 100 °C, and 100% at 400 °C. The total lacks their reactions with each other, and the oligomers' own channels."]}}, "SiH4": {"fastest_at_400_°C": "SiH4 → SiH2 + H2", "doubts": ["This molecule is one of the check's. At 837 °C and high pressure, ωB97M-V's rate for single molecules is 7.4 times too slow."], "log10 of the calculated channels' forward rate per second at 200, 300 and 400 °C": {"ωB97M-V": [-13.9, -9.4, -6.3], "PBE0-D3(BJ)": [-14.8, -10.2, -6.9], "r²SCAN-D4": [-15.2, -10.5, -7.2], "ωB97M(2)": [-14.9, -10.2, -7.0], "CCSD(T)": [-14.4, -9.8, -6.7]}}, "H2": {"fastest_at_400_°C": "H2 → 2 H", "log10 of a ceiling on the calculated channels' forward rate per second at 200, 300 and 400 °C": {"ωB97M-V": [-39.8, -31.6, -25.8], "PBE0-D3(BJ)": [-38.0, -30.1, -24.5], "r²SCAN-D4": [-39.4, -31.3, -25.6], "ωB97M(2)": [-39.8, -31.6, -25.8], "CCSD(T)": [-40.2, -31.9, -26.1]}}}}, "simulated_growth": {"about": "Simulated every 25 °C. Growth is the metal's atoms a nm² in the last cycle, and counts from 0.15. It's unlimited, as in chemical vapour deposition, if it's over 30 or if a dose of the precursor by itself still deposits over a quarter as much after 200 to 1,900 s of it, on the shared steps, which lack any traps or routes that this cycle's add. That deposit may then still be changing, by tenfold or more. What one reactant deposits otherwise is named at about that share, and etching is a net loss of the metal. Such rates assume an endless supply of gas. Self-limited growth needn't be saturated, since the cycle may clear the residues that stop a reactant by itself. A window is where growth is self-limited, the metal's share of the deposit is within 9 at.% of the film's, the precursor doesn't go on depositing with its residues, and no foreign solid is named. One is named only if it's favoured at the end of every dose (in unlimited growth, of the precursor's), among the elements and the incomplete set of compounds, nearly all binary, that were calculated. The face also has to hold over one atom a nm² of each of its foreign elements, even if only in whole ligands, so a solid may be favoured within a window too. Of several, the one that gains most for each of its atoms is named, though another may be more stable. All four functionals put every checked deposition from a halide, a carbonyl or RuO4 too far uphill, by about half of its enthalpy's mean size, so a lack of growth, or etching, may be false even where they agree.", "doubt": "In rev-vdW-DF2 ZrF4's dose is over 10,000 times its vapour pressure at 50 to 225 °C, so it would probably just condense there. The model doesn't let it, so any growth there may be false. Whether rev-vdW-DF2 has a window rests on which adsorbates are assumed to crowd each other.", "rev-vdW-DF2": {"°C": [100, 150, 200, 250, 300, 350, 400], "Zr in a cycle": [0, 0, 0, 0.0059, 0.091, 0.68, 1.7], "Si in a cycle": [0, 0, 0, 0.012, 0.18, 1.4, 3.4], "Zr from the precursor alone": [0, 0, 0, 0, 0, 0.0075, 0.005], "at_300_°C_where_the_cycles_give_no_growth": {"left_on_each_nm2": {"Si*": 16, "ZrF*": 0.86}, "most_limiting_step": "ZrF* → Zr* + F*, in the dose and purge of SiH4. Its barrier on the bare face is 1.68 eV. Made ten times faster both ways, it raises the growth a few cycles later from 0.091 to 0.36, the most of 8 tried that pile up no residue. Over the last 20 of 200 more cycles the mean growth is 0.36 with that haste, and 0.091 without. It makes a bare adatom, which real growth may not need."}}, "r²SCAN+rVV10": {"°C": [100, 150, 200, 250, 300, 350, 400], "Zr in a cycle": [0, 0, 0, 0, 0.039, 0.5, 0.94], "Si in a cycle": [0.028, 0, 0, 0, 0.078, 1.0, 1.9], "Zr from the precursor alone": [0, 0, 0, 0, 0.0054, 0, 0], "at_300_°C_where_the_cycles_give_no_growth": {"left_on_each_nm2": {"Si*": 16, "ZrF*": 1.3, "H*": 0.14, "ZrF2*": 0.053}, "most_limiting_step": "ZrF* → Zr* + F*, in the dose and purge of SiH4. Its barrier on the bare face is 1.74 eV. Made ten times faster both ways, it raises the growth a few cycles later from 0.039 to 0.32, the most of 11 tried that pile up no residue. Over the last 20 of 200 more cycles the mean growth is 0.32 with that haste, and 0.039 without. It makes a bare adatom, which real growth may not need."}}, "optB88-vdW": {"°C": [100, 150, 200, 250, 300, 350, 400], "Zr in a cycle": [0, 0, 0, 0.0061, 0.13, 0.69, 1.8], "Si in a cycle": [0, 0, 0, 0.012, 0.25, 1.4, 3.5], "Zr from the precursor alone": [0, 0, 0, 0, 0.0071, 0.025, 0.01], "at_300_°C_where_the_cycles_give_no_growth": {"left_on_each_nm2": {"Si*": 16, "ZrF*": 1.2}, "most_limiting_step": "ZrF* → Zr* + F*, in the dose and purge of SiH4. Its barrier on the bare face is 1.68 eV. Made ten times faster both ways, it raises the growth a few cycles later from 0.13 to 0.46, the most of 9 tried that pile up no residue. Over the last 20 of 200 more cycles the mean growth is 0.39 with that haste, and 0.13 without. It makes a bare adatom, which real growth may not need."}}, "RPBE": {"outcomes": {"50 to 500 °C": "no growth of ZrSi2", "525 to 650 °C": "self-limited growth, off the film's composition"}, "°C": [100, 150, 200, 250, 300, 350, 400], "Zr in a cycle": [0, 0, 0, 0, 0, 0, 0.013], "Si in a cycle": [0, 0, 0, 0, 0.0056, 0.012, 0.02], "Zr from the precursor alone": [0, 0, 0, 0, 0, 0, 0.0053], "at_400_°C_where_the_cycles_give_no_growth": {"left_on_each_nm2": {"Si*": 6.6}, "most_limiting_step": "SiF* + F* → SiF2*, in the dose and purge of ZrF4. Its barrier on the bare face is 0.88 eV. Made ten times faster both ways, it raises the growth a few cycles later from 0.013 to 0.037, the most of 11 tried that pile up no residue. Over the last 20 of 200 more cycles the mean growth is 0.035 with that haste, and 0.013 without."}}, "rev-vdW-DF2, if every adsorbate crowds every other": {"50 to 475 °C": "no growth of ZrSi2", "500 to 550 °C": "self-limited growth", "575 to 650 °C": "self-limited growth; a dose converts or removes nearly all of the main solid within reach, so the amounts may depend on that assumed depth"}}, "one_simulated_cycle": {"about": "Cycle 5 of rev-vdW-DF2's simulation at 375 °C, on each nm². Only the largest amounts are given.", "doses": [{"dose": "ZrF4", "gases_given_off_less_taken_up": {"SiF2(g)": 2.2, "ZrF4(g)": -1.2}, "left_after_its_purge": {"Si*": 12, "ZrF*": 0.5}, "change_in_solids": {"ZrSi2(s)": 0.75}}, {"dose": "SiH4", "gases_given_off_less_taken_up": {"H2(g)": 9.0, "SiH4(g)": -4.5, "ZrF4(g)": 0.12}, "left_after_its_purge": {"Si*": 16}, "change_in_solids": {"ZrSi2(s)": 0.35}}, {"dose": "H2", "gases_given_off_less_taken_up": {"ZrF4(g)": 0.0063}, "left_after_its_purge": {"Si*": 16}, "change_in_solids": {"ZrSi2(s)": 0.022}}]}, "simulated_window_up_to_400_°C": {"rev-vdW-DF2": "325 to 400 °C", "r²SCAN+rVV10": "325 to 400 °C", "optB88-vdW": "325 to 400 °C", "RPBE": "none", "agreement": "The functionals disagree on whether there is one.", "rev-vdW-DF2, if every adsorbate crowds every other": "none", "rev-vdW-DF2, if a metal atom can join or leave the film with one halogen, as at a kink": "175 to 400 °C"}}